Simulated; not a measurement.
{"formula": "KMgF3", "space_group": "Pm-3m", "property": "the elastic constants, and the bulk, shear and Young's moduli", "method": {"name": "small strains, starting from the crystal as relaxed in revPBE", "program": "our DFT code", "run_in": "revPBE", "as_run": ["Our DFT code strained the relaxed crystal, in revPBE."], "in_general": "The cell is strained slightly along each independent direction, its atoms are relaxed, and the elastic constants are read from the stresses, in the ground state's own method and magnetic order. The moduli are Hill's means for a dense polycrystal at 0 K. They say how a perfect crystal gives at first, and nothing of when it yields or breaks. Our DFT code, VASP or ABINIT gives the forces and stresses, and our own scripts fit the constants to them. Outside our DFT code they also relax the atoms, and they correct VASP's stress for its cutoff."}, "notes": ["Our DFT code strained the relaxed crystal, in revPBE."], "values": {"bulk_modulus_in_GPa": 58, "shear_modulus_in_GPa": 38, "Young's_modulus_in_GPa": 94}, "structure": {"cell": {"a": 4.121}, "sites": [["K", "1a", 0, 0, 0], ["Mg", "1b", 0.5, 0.5, 0.5], ["F", "3c", 0, 0.5, 0.5]], "relaxed_in": "revPBE", "starting_structure": "a measured one from the Crystallography Open Database"}, "notes_on_the_results": {"notes": ["Elastic constants in GPa (atoms relaxed under strains of about 1%): C₁₁ = 103, C₁₂ = 35.1, C₄₄ = 41.3.", "A polycrystal, by Hill's mean: bulk modulus 57.8 GPa, shear modulus 38.2 GPa, Young's modulus 93.9 GPa, Poisson's ratio 0.23."]}, "run_times": {"this_calculation": ["Our DFT code, revPBE relaxation in a fixed cell for the elastic constants, 2 runs (5 atoms, 256 k-points, 1 step): 2 s each on 4 vCPUs (AMD EPYC)."]}}